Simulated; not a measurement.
{"formula": "Ca8AgGa2", "space_group": "C2/m", "property": "orbital make-up of the electronic states", "method": {"name": "r²SCAN, with Löwdin's projections of the states", "program": "our DFT code", "known_error": "In our tests on 61 crystals, our DFT code and VASP agreed within 0.05 eV on a centre and 1 point on a share nine times in ten, but another choice of orbitals often changes a share by 10 to 60% of itself, and typically moves a centre by 0.1 eV, or by 0.3 for an early metal's d and 0.7 for a metal's p."}, "notes": ["Our DFT code projects the states on free atoms' orbitals, made orthogonal by Löwdin's method, and our own script averages over energy, so counts and shares are approximate.", "A shell's centre is the mean energy of the middle 80% of its filled states, over all its element's atoms, and its marks are the means around their 10% and 90% points. Its count includes its share of the bonds, so a formally empty shell has one too.", "Energies are from the Fermi level, and states are counted down to −12 eV, or −17 for Ga 4s and Ga 4p. A shell may have gaps between its marks, so its centre is a mean and needn't be a level. Weight in a distant band can pull a mark far out, and the centre too.", "Densities of states are of both spins, and are converged to about 5%, except beside narrow peaks and in dips. Those at the Fermi level are averaged over about 0.1 eV, so beside a steep edge they take in its tail.", "The rest of the states lies in shells that aren't named, such as most elements' outer s, or in no orbital, as between the atoms. Most metals' empty p shells aren't projected on, so their neighbours' counts and shares take in part of that weight.", "The empty d shell of Ca is projected on for the shares, and not for the counts.", "The d shell of Ca is wide enough to take in part of the neighbours' states, so its weight at the Fermi level can be too high."], "values": {"filled_shells": {"Ag 4d": {"electrons_per_atom": 9.9, "centre_eV": -4.78, "lower_mark_eV": -4.9, "upper_mark_eV": -4.7}, "Ga 4s": {"electrons_per_atom": 1.7, "centre_eV": -5.69, "lower_mark_eV": -6.2, "upper_mark_eV": -3.0}, "Ga 4p": {"electrons_per_atom": 3.9, "centre_eV": -1.08, "lower_mark_eV": -2.3, "upper_mark_eV": -0.3}}, "states_at_the_fermi_level_per_eV_per_atom": 0.58, "mean_states_per_eV_per_atom_in_ranges_from_the_fermi_level": {"−1.5 to 0 eV": 0.67, "−0.3 to 0 eV": 0.81, "0 to 0.3 eV": 0.42, "0 to 1.5 eV": 0.78}, "shares_at_the_fermi_level_percent": {"Ca 3d": 55, "Ga 4p": 18, "the rest": 25}, "states_at_the_fermi_level_per_eV_per_atom_of_its_element": {"Ca 3d": 0.44, "Ag 4d": 0.021, "Ga 4s": 0.01, "Ga 4p": 0.59}}, "structure": {"cell": {"a": 18.876, "b": 5.208, "c": 7.366, "beta": 108.32}, "sites": [["Ca", "4i", 0.0978, 0, 0.4525], ["Ca", "4i", 0.1689, 0, 0.9614], ["Ca", "4i", 0.2958, 0, 0.6884], ["Ca", "4i", 0.4678, 0, 0.2098], ["Ag", "2a", 0, 0, 0], ["Ga", "4i", 0.3169, 0, 0.2947]], "relaxed_in": "r²SCAN", "starting_structure": "a calculated one from the Alexandria database"}, "ground_state": {"method": "r²SCAN", "program": "our DFT code", "energy_above_hull_meV_per_atom": 23, "magnetic_order": "none"}, "notes_on_the_results": {"notes": ["Within 1.5 eV of the Fermi level the density of states, per eV and atom and averaged over about 0.1 eV, is highest (1.47) at +1.35 eV. Within 1.5 eV of the Fermi level it is lowest (0.37) at −1.45 eV."]}, "run_times": {"this_property": ["Our DFT code, r²SCAN single point with density of states, 2 runs (11 atoms, 245 k-points, 1,690-point k-mesh for the density of states): 67 to 69 s each on 16 vCPUs (AMD EPYC).", "Of these, the runs added for the analysis of the shells (methods run: r²SCAN) used 18 vCPU-minutes.", "Of these, the runs added for the analysis of the Fermi level (methods run: r²SCAN) used 18 vCPU-minutes.", "A calculation may also rest on runs that weren't added for it."]}}